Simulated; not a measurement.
{"what": "The least recoil energy that knocks F off a surface, as in sputtering and in the ion step of plasma atomic layer etching", "surface": "fluorinated monoclinic HfO₂(-111), with 18.3 F per nm²", "kick": "It's given to the F atom, along the outward normal.", "series": "Other records change the material, its ending, the modifier, its coverage, the kicked atoms or the angle.", "method": "Born–Oppenheimer molecular dynamics in plane-wave PAW DFT, with r²SCAN in VASP, a cutoff of 400 eV and no dipole correction. It has Γ alone, Gaussian smearing of 0.08 eV, whose free energy it follows, and the PAW files F, Hf_pv and O.", "search": "The kicked atoms are given one common velocity, and the rest start still, at 0 K. Velocity Verlet moves them on VASP's forces, with no thermostat and a time step that keeps each move under about 0.1 Å. As bonds stretch, the electrons are solved again from spin-polarised starts, and a lower state is taken. A trial near the threshold then goes back to about where that state became the lower. The energy that it still gains is added to the outward motion of the kicked atoms and their ligands. A trial ends once the leading atom has turned back, or has come clear, with whatever it carries, by 2.5 Å more than the covalent radii's sum and at least 4 Å, or by 0.8 Å less once it's over the whole slab and pulled by under 0.2 eV/Å. One that does neither in 1.6 ps or 700 steps, or that nears the slab's next image, counts as not leaving. One that is clear counts as leaving if it has energy to spare. That is its kinetic energy along the normal, less the binding that remains and the numerical drift of the total energy, of which a hot molecule, or one with atoms that weren't kicked, is charged only its rise's share. The binding comes from the slab and the fragment calculated apart, each neutral and as it stands. Kicks are tried until one that takes it off and one that doesn't lie within 6%. That assumes that a stronger kick never does less, which can fail where the atom runs into others or can take them with it. Where that seemed likely, a weaker kick was tried too.", "limits": "This is one site and one direction, and counts only the first flight. What leaves is taken to be neutral, and the electrons stay in their lowest state that was found. Their total spin is free to change, which a real flight may be too quick for, and would then cost more. There are no vibrations, which would spread the threshold, and no spin–orbit coupling, which would lower it for a heavy open-shell atom. It isn't the ion energy at which sputtering begins, since an ion passes on only part of its energy, and that has to be turned outwards.", "check_against_measurements": "Three thresholds in r²SCAN were checked against electron-beam damage. A threshold's largest part is the energy to free an atom, which was checked by 24 elements' cohesive energies, without zero-point or spin–orbit terms. In r²SCAN those are a mean of 0.36 eV (6%) off, and the differences between elements 0.51 eV (25%), of which 94% have the right sign. The three thresholds meet the marks that were set beforehand, and those differences miss theirs, of 20%. Neither check has a surface of this sort, so it's unchecked.", "slab": "Hf₃₆F₄₈O₄₈, over 131 Å². The slab was cut from the bulk crystal, with 3 trilayers, of which the lowest is held. Some of the top layer's O were each exchanged for two F, at places that were sought with the learned potential PET-MAD and ranked in r²SCAN+rVV10. That layer is an oxyfluoride, with about a quarter of the F below the surface. Its back has the same ending, which is held too. A search found a rearranged form of the unmodified surface that r²SCAN+rVV10 puts 1.99 eV a cell lower, which wasn't used. Its lattice is r²SCAN+rVV10's, from our DFT code. Its free atoms were relaxed in r²SCAN in VASP, to a largest force of 0.04 eV/Å.", "threshold_in_r²SCAN": {"eV": 8.26, "between_eV": [8.222, 8.674], "found": "where the spare energy vanishes, by interpolation", "the_F_leaves_just_above_it_as": "F", "ratio_to_the_frozen_removal_energy": 1.14}, "the_kicked_atoms": {"about": "In r²SCAN, before the kick. Bonds are judged by distance, up to 1.25 times the covalent radii's sum, but none is counted between a compound's cations, and only one for an H on a non-metal. Bader's charges scatter by about 0.1 e between like atoms.", "kicked_mass_Da": 19.0, "depth_of_the_F_under_the_highest_atom_Å": 0.78, "bonds_to_the_rest_Å": {"F–Hf": [1.99, 2.37]}, "Bader_charges_e": {"the_kicked_F": -0.7, "mean_of_the_atoms_that_hold_it": {"Hf": 2.71}}, "the_slab's_gap_on_these_k_points_eV": 5.45}, "frozen_removal_energy": {"about": "The energy to take the kicked atoms far away with every atom frozen, theirs and the slab's, as single points on the r²SCAN structure. The slab and the free atoms are each neutral, and each the lowest that a few starting spins led to. The other methods start from r²SCAN's electronic states, and only rVV10 has long-range dispersion. Nothing relaxes, so it's more than a desorption energy.", "eV": {"r²SCAN": 7.25, "r²SCAN+rVV10": 7.34, "PBEsol": 7.49, "RPBE": 6.71, "HSE06": 7.0}, "the_methods": "agree that it costs energy", "spread_eV": 0.78, "spread_%_of_r²SCAN's": 10.7, "moments_in_r²SCAN_μB": {"free F": 1, "the slab that is left": 1.0}}, "trials_in_r²SCAN": [{"kick_eV": 8.222, "outcome": "F comes clear, but would fall back", "after_fs": 66, "steps_calculated": 39, "highest_rise_Å": 3.41, "kinetic_energy_along_the_normal_eV": 1.04, "binding_that_remains_eV": 0.98, "spare_eV": -0.04, "gained_by_changes_of_spin_state_eV": 0.04, "drift_of_the_total_energy_%_of_the_kick": 1.2}, {"kick_eV": 8.674, "outcome": "F leaves", "after_fs": 60, "steps_calculated": 41, "highest_rise_Å": 3.43, "kinetic_energy_along_the_normal_eV": 1.5, "binding_that_remains_eV": 0.94, "spare_eV": 0.48, "gained_by_changes_of_spin_state_eV": 0.02, "drift_of_the_total_energy_%_of_the_kick": 0.9}, {"kick_eV": 10.46, "outcome": "F leaves", "after_fs": 47, "steps_calculated": 41, "highest_rise_Å": 3.47, "kinetic_energy_along_the_normal_eV": 3.32, "binding_that_remains_eV": 0.88, "spare_eV": 2.37, "gained_by_changes_of_spin_state_eV": 0.03, "drift_of_the_total_energy_%_of_the_kick": 0.7}], "the_slowest_flight_that_left": {"about": "In r²SCAN, after the kick of 8.674 eV. The rise, the kinetic energy and the pull are along the normal, for the centre of mass of the kicked atoms with any ligands that hung on them, less any that have broken away. Their moment is that within the PAW spheres, which hold only part of it.", "columns": ["fs", "rise_Å", "kinetic_energy_eV", "the_cell's_potential_energy_eV", "pull_back_eV_per_Å", "moment_μB"], "rows": [[5.89, 0.54, 7.37, 1.32, 3.79, 0.0], [12.54, 1.07, 5.33, 3.27, 3.54, 0.0], [19.02, 1.51, 3.93, 4.54, 2.76, 0.0], [28.17, 2.04, 2.72, 5.6, 1.85, 0.0], [38.96, 2.56, 2.03, 6.16, 0.97, 0.36], [51.13, 3.08, 1.65, 6.46, 0.58, 0.44]], "hardest_pull_eV_per_Å": 3.93, "at_a_rise_of_Å": 0.8, "as_F_comes_clear": {"angle_from_the_normal_deg": 14, "kinetic_energy_of_its_sideways_motion_eV": 0.1, "kinetic_energy_of_the_slab_eV": 0.54, "largest_move_of_an_atom_of_the_slab_Å": 0.59}}, "least_energy_of_a_particle_that_could_give_the_kick": {"about": "By the kinematics of one elastic head-on collision, from the r²SCAN threshold. They hold only for one direct hit from behind the atom, as by an electron that has crossed a thin foil, and aren't thresholds for a plasma's ions.", "an_ion_eV": {"He": 14.4, "Ne": 8.27, "Ar": 9.45, "Kr": 13.7, "Xe": 18.7}, "an_electron_keV": 67.1}, "tests_of_the_method": {"The frozen removal energy in r²SCAN on a shifted 2×2 mesh": {"eV": 7.26, "difference_eV": 0.0, "difference_%": 0.0}}, "structure": {"about": "In Å, with atoms counted from 0.", "cell": [[11.87, 0.0, 0.0], [-4.945, 11.033, 0.0], [0.0, 0.0, 24.8]], "symbols": ["F", "F", "F", "F", "F", "F", "F", "F", "F", "F", "F", "F", "F", "F", "F", "F", "F", "F", "Hf", "Hf", "Hf", "O", "O", "O", "Hf", "Hf", "Hf", "Hf", "Hf", "Hf", "F", "F", "F", "Hf", "Hf", "Hf", "F", "F", "F", "O", "O", "O", "O", "O", "O", "O", "O", "O", "O", "O", "O", "O", "O", "O", "O", "O", "O", "Hf", "Hf", "Hf", "O", "O", "O", "Hf", "Hf", "Hf", "Hf", "Hf", "Hf", "O", "O", "O", "Hf", "Hf", "Hf", "O", "O", "O", "O", "O", "O", "O", "O", "O", "O", "O", "O", "O", "O", "O", "O", "O", "O", "F", "F", "F", "Hf", "Hf", "Hf", "F", "F", "F", "Hf", "Hf", "Hf", "Hf", "Hf", "Hf", "O", "O", "O", "Hf", "Hf", "Hf", "F", "F", "F", "F", "F", "F", "F", "F", "F", "F", "F", "F", "F", "F", "F", "F", "F", "F"], "positions": [[-1.868, 9.308, 2.0], [3.736, 5.632, 2.0], [9.338, 1.95, 2.002], [0.893, 5.012, 2.549], [6.496, 1.331, 2.55], [7.156, 8.689, 2.55], [2.478, 2.904, 2.79], [3.136, 10.257, 2.793], [8.741, 6.584, 2.793], [-0.059, 2.375, 2.91], [6.208, 6.051, 2.912], [0.603, 9.726, 2.913], [7.902, 3.656, 3.112], [2.297, 7.333, 3.113], [-3.308, 11.009, 3.113], [10.588, 0.273, 3.436], [4.982, 3.952, 3.436], [-0.624, 7.63, 3.437], [-1.566, 9.832, 3.786], [9.644, 2.478, 3.787], [4.039, 6.155, 3.787], [4.238, 0.622, 3.831], [-1.368, 4.301, 3.831], [4.898, 7.978, 3.832], [0.721, 3.875, 4.045], [6.986, 7.552, 4.046], [6.326, 0.195, 4.047], [3.796, 2.488, 4.232], [4.457, 9.844, 4.234], [-1.809, 6.166, 4.234], [2.743, 4.551, 4.499], [8.348, 0.873, 4.5], [-2.862, 8.229, 4.502], [1.144, 7.705, 4.713], [6.749, 4.027, 4.713], [0.484, 0.349, 4.714], [1.806, 2.053, 4.871], [8.072, 5.729, 4.874], [2.467, 9.407, 4.875], [5.873, 2.157, 4.941], [0.267, 5.835, 4.941], [6.533, 9.512, 4.942], [-0.677, 2.062, 5.205], [5.588, 5.74, 5.205], [-0.017, 9.419, 5.206], [8.494, 3.226, 5.455], [2.889, 6.904, 5.455], [-2.716, 10.583, 5.456], [4.469, 10.261, 6.17], [3.808, 2.905, 6.169], [-1.797, 6.584, 6.17], [6.596, 0.2, 6.484], [0.991, 3.877, 6.484], [7.257, 7.554, 6.485], [0.873, 7.608, 6.806], [0.213, 0.253, 6.807], [6.478, 3.93, 6.806], [5.502, 1.972, 7.085], [6.162, 9.327, 7.086], [-0.103, 5.65, 7.085], [4.214, 0.418, 7.277], [4.874, 7.773, 7.277], [-1.392, 4.096, 7.277], [0.363, 9.666, 7.291], [5.968, 5.988, 7.291], [-0.297, 2.311, 7.291], [-2.677, 10.824, 7.507], [2.928, 7.146, 7.507], [8.533, 3.468, 7.507], [-1.582, 9.04, 7.524], [9.629, 1.684, 7.524], [4.023, 5.362, 7.523], [8.345, 0.133, 7.71], [2.74, 3.81, 7.71], [-2.865, 7.488, 7.71], [2.419, 9.207, 7.982], [1.759, 1.852, 7.982], [8.024, 5.529, 7.982], [7.246, 1.907, 8.312], [-3.964, 9.262, 8.313], [1.641, 5.584, 8.313], [4.438, 2.87, 8.631], [5.097, 10.225, 8.632], [-1.168, 6.548, 8.632], [0.395, 9.901, 9.341], [-0.265, 2.545, 9.34], [6.0, 6.222, 9.34], [2.647, 0.048, 9.597], [8.912, 3.725, 9.597], [3.307, 7.403, 9.597], [3.025, 10.978, 9.847], [2.365, 3.623, 9.846], [-3.241, 7.301, 9.846], [0.177, 0.048, 9.953], [6.442, 3.725, 9.953], [0.837, 7.403, 9.952], [2.148, 9.115, 10.067], [7.753, 5.437, 10.066], [1.488, 1.76, 10.067], [5.505, 1.213, 10.33], [6.165, 8.568, 10.329], [-0.101, 4.891, 10.329], [4.446, 3.282, 10.566], [5.106, 10.638, 10.567], [-1.159, 6.96, 10.567], [-3.688, 9.247, 10.772], [7.522, 1.892, 10.773], [1.917, 5.57, 10.771], [9.608, 1.47, 10.954], [4.003, 5.148, 10.953], [-1.603, 8.826, 10.953], [-1.416, 3.291, 11.014], [4.85, 6.969, 11.014], [-0.756, 10.647, 11.014], [3.248, 1.825, 11.345], [-2.357, 5.503, 11.345], [3.908, 9.18, 11.345], [1.006, 9.496, 11.666], [0.347, 2.141, 11.666], [6.611, 5.818, 11.666], [-2.889, 10.723, 11.902], [8.322, 3.368, 11.902], [2.716, 7.045, 11.901], [5.754, 2.876, 12.011], [6.415, 10.23, 12.011], [0.149, 6.554, 12.01], [7.364, 0.771, 12.271], [8.024, 8.124, 12.269], [1.759, 4.448, 12.268], [5.161, 7.492, 12.792], [-1.102, 3.815, 12.791], [4.501, 0.137, 12.792]], "held_atoms": [0, 1, 2, 3, 4, 5, 6, 7, 8, 9, 10, 11, 12, 13, 14, 15, 16, 17, 18, 19, 20, 21, 22, 23, 24, 25, 26, 27, 28, 29, 30, 31, 32, 33, 34, 35, 36, 37, 38, 39, 40, 41, 42, 43, 44, 45, 46, 47], "kicked_atoms": [123], "direction_of_the_kick": [0, 0, 1], "moves_of_over_0.2_Å_by_the_end_of_the_trial_at_8.674_eV": {"F 94": [0.02, -0.07, 0.59], "F 99": [0.0, 0.19, 0.37], "F 123": [-0.41, 0.17, 3.43]}}, "run_times": ["r²SCAN relaxation in VASP (132 atoms): 915 s on 32 vCPUs (AMD EPYC).", "single point in VASP (r²SCAN), 7 runs (131 to 132 atoms): 212 to 1,821 s each on 32 vCPUs (AMD EPYC, Intel Xeon).", "single points of a free atom or molecule in VASP, in several spin states (r²SCAN) (1 atoms): 45 s on 16 vCPUs (AMD EPYC).", "a leg of a r²SCAN trajectory in VASP, 6 runs (132 atoms): 2,203 to 5,147 s each on 32 vCPUs (AMD EPYC, Intel Xeon).", "single points in VASP (r²SCAN, r²SCAN+rVV10, PBEsol, RPBE), 2 runs (131 to 132 atoms): 425 to 1,367 s each on 32 vCPUs (AMD EPYC, Intel Xeon).", "single points of a free atom or molecule in VASP, in several spin states (r²SCAN, r²SCAN+rVV10, PBEsol, RPBE) (1 atoms): 59 s on 16 vCPUs (AMD EPYC).", "r²SCAN single point in VASP, with Bader's charges by critic2 (132 atoms): 245 s on 32 vCPUs (AMD EPYC).", "single points in VASP (r²SCAN, HSE06), 2 runs (131 to 132 atoms): 1,082 to 3,557 s each on 32 vCPUs (AMD EPYC, Intel Xeon).", "single points of a free atom or molecule in VASP, in several spin states (r²SCAN, HSE06) (1 atoms): 47 s on 16 vCPUs (AMD EPYC)."]}